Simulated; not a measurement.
{"formula": "TiSiTe3", "space_group": "R-3", "property": "orbital make-up of the electronic states", "method": {"name": "r²SCAN+rVV10, with Löwdin's projections of the states", "program": "our DFT code", "known_error": "In our tests on 61 crystals, our DFT code and VASP agreed within 0.05 eV on a centre and 1 point on a share nine times in ten, but another choice of orbitals often changes a share by 10 to 60% of itself, and typically moves a centre by 0.1 eV, or by 0.3 for an early metal's d and 0.7 for a metal's p."}, "notes": ["Our DFT code projects the states on free atoms' orbitals, made orthogonal by Löwdin's method, and our own script averages over energy, so counts and shares are approximate.", "A shell's centre is the mean energy of the middle 80% of its filled states, over all its element's atoms, and its marks are the means around their 10% and 90% points. Its count includes its share of the bonds, so a formally empty shell has one too.", "Energies are from the valence-band top, and states are counted down to −17 eV. A shell may have gaps between its marks, so its centre is a mean and needn't be a level. Weight in a distant band can pull a mark far out, and the centre too.", "The shares of the highest filled and the lowest empty state are means over any states that are degenerate with them. Those within 0.3 eV can differ, since a flatter band nearby can outweigh that state.", "The rest of the states lies in shells that aren't named, such as most elements' outer s, or in no orbital, as between the atoms. Most metals' empty p shells aren't projected on, so their neighbours' counts and shares take in part of that weight.", "These states are calculated without spin–orbit coupling, which would split Te 5p.", "The remaining notes are on the crystal's structure and ground state.", "Without a U, the gap in r²SCAN+rVV10 of a compound with moments on an open d shell can be several times too narrow.", "r²SCAN+rVV10 can choose the wrong magnetic order, or give one to a crystal that really has none."], "caution": "The crystal's structure or ground state is in some doubt; see the notes after the results.", "structure": {"cell": {"a": 6.86, "c": 21.079}, "sites": [["Ti", "6c", 0, 0, 0.1662], ["Si", "6c", 0, 0, 0.4458], ["Te", "18f", 0.0011, 0.3542, 0.4147]], "relaxed_in": "r²SCAN+rVV10", "starting_structure": "a calculated one from the Alexandria database"}, "values": {"filled_shells": {"Ti 3d": {"electrons_per_atom": 2.7, "centre_eV": -1.67, "lower_mark_eV": -4.7, "upper_mark_eV": -0.1}, "Si 3p": {"electrons_per_atom": 2.6, "centre_eV": null, "lower_mark_eV": null, "upper_mark_eV": -1.6}, "Te 5s": {"electrons_per_atom": 1.8, "centre_eV": -11.21, "lower_mark_eV": -12.4, "upper_mark_eV": -6.6}, "Te 5p": {"electrons_per_atom": 4.4, "centre_eV": -2.77, "lower_mark_eV": -5.2, "upper_mark_eV": -1.2}}, "shares_within_0.3_eV_of_the_valence_band_top_percent": {"Ti 3d": 76, "Te 5p": 13, "Si 3p": 6, "Te 5s": 1, "the rest": 4}, "shares_within_0.3_eV_of_the_conduction_band_bottom_percent": {"Ti 3d": 84, "Te 5p": 9, "Si 3p": 3, "Te 5s": 1, "the rest": 3}, "shares_of_the_highest_filled_state_percent": {"Ti 3d": 79, "Te 5p": 14, "Si 3p": 3, "Te 5s": 1, "the rest": 3}, "shares_of_the_lowest_empty_state_percent": {"Ti 3d": 83, "Te 5p": 7, "Si 3p": 4, "Te 5s": 1, "the rest": 5}}, "ground_state": {"method": "r²SCAN+rVV10", "program": "our DFT code", "energy_above_hull_meV_per_atom": 31, "magnetic_order": "antiferromagnetic", "kind_of_order_is_decided_in_this_method": false}, "notes_on_the_results": {"notes": ["Part of Si 3p lies far down, among the s bands, which pull its lower mark down to −11.4 eV, and can pull its centre too, which comes out at −4.97 eV, so neither is given as a value.", "The remaining notes are on the crystal's structure and ground state.", "The magnetic order is undecided, since the states that were compared may fill their orbitals differently.", "In its magnetic order, a distortion strains the crystal by up to 0.7% and shifts atoms by up to 0.06 Å, which is averaged out in the structure that is given."]}, "run_times": {"this_property": ["Our DFT code, r²SCAN+rVV10 single point with density of states (20 atoms, 60 k-points, 336-point k-mesh for the density of states, spin-polarised): 5.4 min on 16 vCPUs (AMD EPYC)."]}}